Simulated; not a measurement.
{"formula": "Tl3Mn2GeCl9", "space_group": "P-3m1", "property": "band gap", "method": {"name": "HSE06, without phonons or spin–orbit coupling, but for the values that name the coupling", "program": "dft", "known_error": "In our tests on 44 magnetic insulators of 3d metals, HSE06 missed the measured gap, mostly an edge of absorption, by 0.7 eV on average, and was usually too wide."}, "notes": ["Excitations within a partly filled d shell can absorb light far below this gap.", "That is with the moments along c, and is only an estimate, since a magnet's band edges may be other states in the two methods.", "The remaining notes are on the crystal's structure and ground state.", "r²SCAN+U+rVV10 can choose the wrong magnetic order, or give one to a crystal that really has none."], "structure": {"cell": {"a": 7.139, "c": 8.756}, "sites": [["Tl", "1a", 0, 0, 0], ["Tl", "2d", "1/3", "2/3", 0.3343], ["Mn", "2d", "1/3", "2/3", 0.8394], ["Ge", "1b", 0, 0, 0.5], ["Cl", "3e", 0.5, 0, 0], ["Cl", "6i", 0.1702, 0.8298, 0.6724]], "relaxed_in": "r²SCAN+U+rVV10 (U = 1.7 eV on Mn)", "starting_structure": "a calculated one from the Alexandria database"}, "values": {"band_gap_eV": 3.71, "gap_type": "indirect", "valence_top_at": "K", "conduction_bottom_at": "L", "least_direct_gap_eV": 3.86, "least_direct_gap_at": "L", "band_gap_with_spin_orbit_eV": 3.37, "sizes_of_the_largest_moments_within_atomic_spheres_μB": {"Mn": 4.43}}, "ground_state": {"method": "r²SCAN+U+rVV10", "program": "dft", "energy_above_hull_meV_per_atom": 40, "band_gap_eV": 3.1, "band_gap_with_spin_orbit_eV": 2.77, "magnetic_order": "antiferromagnetic"}, "notes_on_the_results": {"notes": ["The gap with spin–orbit coupling is HSE06's, less the 0.34 eV that the coupling takes from the gap in r²SCAN+U+rVV10 on this structure."]}, "run_times": {"this_property": ["HSE06 single point with band energies (15 atoms, 18 k-points, bands at 3 k-points, spin-polarised): 1.9 min on 16 vCPUs (Intel Xeon)."]}}